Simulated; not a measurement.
{"material": "amorphous Mg₀.₅Zn₀.₅O₀.₇₃N₀.₁₈ on 4H-SiC", "family": "amorphous insulators on GaN and silicon carbide", "design": {"channel": "4H-SiC", "host": "Mg", "guest": "Zn", "share": 0.5, "nitrogen": 0.2}, "what": "one cell of amorphous Mg₀.₅Zn₀.₅O₀.₇₃N₀.₁₈", "formula": "Mg37Zn37N14O53", "method": "Quenched from the melt with the learned potential PET-MAD, which also gave the vibrations, and relaxed with its cell in r²SCAN (our DFT code). The gap with vibrations is from one snapshot, so its difference from the gap at rest is noisy. A gap is at Γ. It passes over one filled level for every 20 anions, and up to as many empty ones that are spread over fewer than ten atoms. The optical permittivity is from r²SCAN in VASP.", "check_against_measurements": {"summary": "Barriers for holes were compared with 18 photoemission values from three groups, mostly of simple oxides on GaN. A change of insulator within one group's values was 0.63 eV off, against 1.03 eV for predicting no change, but among the metal oxides alone it was hardly better than predicting no change. Barriers for electrons failed the same check (1.6 eV off, no better than no change), and oxynitrides, the interface's own dipole and the other properties are unchecked.", "properties": {"barrier for holes": {"bar": "missed, with an error in a change of 0.63 eV, where 0.5 was allowed and predicting no change gives 1.03", "least_change_taken_as_resolved": "0.65 eV"}}, "failed": {"barrier for electrons": "an error in a change of 1.63 eV, against a bar of 0.50 and 1.60 for predicting no change"}}, "known_limit": "Against 12 measured cases on GaN and SiC, ten of this method's conduction edges were within about 0.8 eV, as often high as low. MgO's was about 3 eV too low, and that of an oxide of Al and Ti 1.5 eV too high. So a change in the barrier for electrons between insulators was no better than predicting none.", "caveats": ["By our own rule, a cell is partly crystallised if its cations' strongest Bragg peak is over half a perfect crystal's. Glassy ones have 0.15 to 0.4 of it, and some lie between.", "The hybrid's gaps of these glasses can miss those of real films by about 2 eV either way. Silica's is 9.9 eV against a measured 8.9 (Afanas'ev and Stesmans, 2000), and MgO's barriers on GaN are 2.3 eV for holes and 0.1 for electrons, against a measured 1.2 and 2.8 (Supardan and colleagues, 2019)."], "quench_ps": 15.3, "partly_crystallised": false, "density_g_cm3": 4.057, "optical_permittivity_zz": 3.976, "gap_ev": {"r2scan": 1.585, "hse06": 2.49, "dielectric_dependent_pbe0": 3.216, "dielectric_dependent_pbe0_with_vibrations": 3.095}, "cations": {"Mg": {"anions_around": 4.27, "median_bond_angstrom": 2.01}, "Zn": {"anions_around": 3.514, "median_bond_angstrom": 1.979}}, "largest_force_left_ev_angstrom": 0.098, "structure_from_learned_potential": {"lattice_angstrom": [[12.186, 0.0, 0.0], [0.0, 12.186, 0.0], [0.0, 0.0, 12.186]], "sites_fractional": [["O", 0.6571, 0.4293, 0.029], ["O", 0.634, 0.1951, 0.1861], ["O", 0.4327, 0.7309, 0.816], ["Mg", 0.7174, 0.5719, 0.9741], ["O", 0.6213, 0.894, 0.4984], ["Zn", 0.1651, 0.7407, 0.3931], ["O", 0.1626, 0.1762, 0.5831], ["O", 0.058, 0.9706, 0.2419], ["Zn", 0.7572, 0.9419, 0.2358], ["O", 0.6178, 0.8331, 0.7267], ["Zn", 0.5021, 0.4962, 0.9746], ["O", 0.8251, 0.4159, 0.7233], ["Zn", 0.9789, 0.9629, 0.0974], ["Mg", 0.3665, 0.239, 0.0591], ["Mg", 0.8345, 0.5793, 0.7017], ["Zn", 0.811, 0.6831, 0.3939], ["Zn", 0.9455, 0.3655, 0.814], ["Mg", 0.3811, 0.7625, 0.2434], ["Zn", 0.8848, 0.1361, 0.9475], ["Zn", 0.315, 0.9254, 0.4812], ["Zn", 0.8031, 0.4937, 0.1922], ["Mg", 0.5836, 0.759, 0.1163], ["Mg", 0.1401, 0.7661, 0.1108], ["N", 0.7187, 0.8581, 0.1177], ["Mg", 0.7615, 0.9319, 0.9783], ["Zn", 0.0128, 0.1213, 0.2671], ["Mg", 0.4008, 0.0981, 0.8658], ["N", 0.1373, 0.8837, 0.4667], ["Mg", 0.3921, 0.7176, 0.9729], ["N", 0.838, 0.5985, 0.0841], ["Mg", 0.9796, 0.3604, 0.2907], ["Mg", 0.4383, 0.4398, 0.576], ["O", 0.8272, 0.3399, 0.2367], ["O", 0.1034, 0.8438, 0.7628], ["O", 0.2346, 0.7672, 0.9799], ["N", 0.8569, 0.8594, 0.869], ["Mg", 0.9903, 0.9164, 0.3805], ["O", 0.5764, 0.6545, 0.9898], ["N", 0.0976, 0.3306, 0.7984], ["Zn", 0.9887, 0.5574, 0.0587], ["O", 0.3752, 0.5805, 0.5969], ["Zn", 0.6565, 0.7653, 0.5888], ["Mg", 0.6019, 0.1111, 0.3357], ["O", 0.0201, 0.6201, 0.8996], ["O", 0.508, 0.1839, 0.4575], ["O", 0.9588, 0.4128, 0.4399], ["O", 0.3607, 0.2246, 0.2426], ["O", 0.1371, 0.6051, 0.0978], ["O", 0.3528, 0.2494, 0.8931], ["O", 0.6253, 0.2894, 0.8161], ["Zn", 0.7748, 0.9366, 0.4564], ["Zn", 0.727, 0.3285, 0.9306], ["Mg", 0.6014, 0.9769, 0.6383], ["Mg", 0.2601, 0.299, 0.5966], ["O", 0.2106, 0.587, 0.78], ["O", 0.4038, 0.3049, 0.6579], ["Zn", 0.4768, 0.1663, 0.6161], ["Mg", 0.0068, 0.2911, 0.0645], ["Mg", 0.1561, 0.084, 0.0657], ["O", 0.0274, 0.425, 0.1579], ["Mg", 0.5938, 0.3496, 0.1576], ["Mg", 0.594, 0.3237, 0.449], ["Zn", 0.3054, 0.478, 0.0914], ["O", 0.2618, 0.4417, 0.2341], ["Zn", 0.9131, 0.76, 0.589], ["Zn", 0.5968, 0.5694, 0.3014], ["O", 0.2811, 0.0523, 0.393], ["N", 0.766, 0.6648, 0.5604], ["N", 0.7601, 0.0534, 0.3387], ["Mg", 0.1861, 0.6173, 0.9409], ["Zn", 0.6428, 0.4493, 0.7449], ["Mg", 0.4192, 0.8829, 0.7587], ["O", 0.0931, 0.9773, 0.9686], ["O", 0.867, 0.9093, 0.5929], ["N", 0.748, 0.2725, 0.4722], ["Mg", 0.3703, 0.592, 0.7646], ["Mg", 0.0621, 0.1912, 0.7152], ["O", 0.3458, 0.3633, 0.4481], ["Mg", 0.4607, 0.3253, 0.8059], ["Mg", 0.4002, 0.3802, 0.2795], ["N", 0.4964, 0.0646, 0.7312], ["O", 0.2236, 0.7886, 0.2469], ["O", 0.9798, 0.805, 0.0852], ["Zn", 0.2395, 0.4864, 0.449], ["N", 0.935, 0.1255, 0.1108], ["O", 0.5156, 0.9894, 0.277], ["O", 0.7128, 0.0844, 0.9525], ["Zn", 0.1962, 0.2906, 0.9105], ["Zn", 0.1352, 0.059, 0.4813], ["N", 0.9834, 0.6298, 0.635], ["Zn", 0.1967, 0.2881, 0.2128], ["O", 0.7323, 0.0463, 0.6981], ["O", 0.3287, 0.8541, 0.624], ["Mg", 0.1978, 0.8848, 0.887], ["Mg", 0.8816, 0.0702, 0.6572], ["O", 0.3378, 0.9548, 0.8795], ["N", 0.1803, 0.2465, 0.0604], ["Zn", 0.8336, 0.7477, 0.1297], ["Zn", 0.0772, 0.6762, 0.7509], ["Zn", 0.3971, 0.069, 0.218], ["Zn", 0.8019, 0.4004, 0.3959], ["Mg", 0.371, 0.9432, 0.0372], ["O", 0.3943, 0.8031, 0.4087], ["O", 0.4509, 0.0924, 0.0313], ["Mg", 0.3556, 0.1956, 0.4009], ["Mg", 0.5889, 0.6974, 0.8263], ["O", 0.4348, 0.8121, 0.0969], ["Zn", 0.1442, 0.4598, 0.7228], ["Mg", 0.1319, 0.5336, 0.2366], ["Zn", 0.3733, 0.7196, 0.5426], ["Mg", 0.6012, 0.0916, 0.0719], ["Zn", 0.8149, 0.3164, 0.6053], ["O", 0.091, 0.2499, 0.3285], ["O", 0.8592, 0.8245, 0.363], ["O", 0.8815, 0.3025, 0.9486], ["Zn", 0.8418, 0.1543, 0.435], ["O", 0.7107, 0.5884, 0.8094], ["Mg", 0.5403, 0.856, 0.3649], ["O", 0.444, 0.3817, 0.0959], ["Zn", 0.0305, 0.546, 0.5074], ["O", 0.959, 0.0957, 0.8013], ["Mg", 0.2092, 0.9461, 0.2786], ["N", 0.1369, 0.5903, 0.394], ["O", 0.9407, 0.2147, 0.6092], ["O", 0.3442, 0.5606, 0.971], ["O", 0.5532, 0.4134, 0.308], ["Zn", 0.1531, 0.8556, 0.6193], ["Zn", 0.9361, 0.7441, 0.9331], ["N", 0.7488, 0.547, 0.3468], ["O", 0.5414, 0.7094, 0.2687], ["Mg", 0.6459, 0.1274, 0.8043], ["O", 0.2718, 0.0073, 0.145], ["Mg", 0.0483, 0.2876, 0.5017], ["Zn", 0.6873, 0.5414, 0.5097], ["O", 0.596, 0.4358, 0.5728], ["O", 0.4906, 0.483, 0.807], ["Mg", 0.7944, 0.1847, 0.2032], ["Zn", 0.7762, 0.8905, 0.7412], ["O", 0.9808, 0.0744, 0.4285], ["O", 0.15, 0.4107, 0.5693], ["Zn", 0.9902, 0.9457, 0.8464]]}, "structure_after_r2scan": {"lattice_angstrom": [[13.014, -0.157, -0.307], [-0.157, 11.613, 0.024], [-0.307, 0.024, 11.825]], "sites_fractional": [["O", 0.6785, 0.4282, 0.0599], ["O", 0.6486, 0.1989, 0.1946], ["O", 0.4278, 0.7382, 0.8116], ["Mg", 0.7012, 0.5774, 0.9832], ["O", 0.6315, 0.8815, 0.5009], ["Zn", 0.1353, 0.7224, 0.4059], ["O", 0.1287, 0.1532, 0.6101], ["O", 0.1045, 0.0206, 0.2267], ["Zn", 0.7462, 0.9327, 0.2435], ["O", 0.6331, 0.8035, 0.7267], ["Zn", 0.4865, 0.4965, 0.9682], ["O", 0.811, 0.4107, 0.721], ["Zn", 0.9855, 0.9862, 0.1016], ["Mg", 0.3883, 0.2293, 0.0581], ["Mg", 0.8202, 0.5783, 0.7222], ["Zn", 0.8201, 0.6808, 0.3848], ["Zn", 0.9353, 0.4016, 0.8273], ["Mg", 0.3768, 0.7672, 0.2388], ["Zn", 0.8722, 0.1387, 0.9535], ["Zn", 0.3021, 0.9536, 0.4978], ["Zn", 0.7884, 0.4928, 0.1747], ["Mg", 0.5773, 0.7574, 0.1263], ["Mg", 0.1328, 0.8, 0.0898], ["N", 0.72, 0.8343, 0.126], ["Mg", 0.7572, 0.9256, 0.9895], ["Zn", 0.0258, 0.155, 0.2635], ["Mg", 0.4092, 0.1032, 0.8638], ["N", 0.1471, 0.8903, 0.4409], ["Mg", 0.3979, 0.7122, 0.9702], ["N", 0.847, 0.6064, 0.0649], ["Mg", 0.0153, 0.4228, 0.3047], ["Mg", 0.4331, 0.443, 0.5564], ["O", 0.8626, 0.3497, 0.2303], ["O", 0.0893, 0.8429, 0.7654], ["O", 0.2529, 0.7806, 0.9785], ["N", 0.8591, 0.8511, 0.8949], ["Mg", 0.9979, 0.9192, 0.3294], ["O", 0.5651, 0.6471, 0.9936], ["N", 0.0702, 0.3371, 0.8097], ["Zn", 0.9844, 0.5537, 0.069], ["O", 0.3674, 0.5867, 0.5862], ["Zn", 0.6821, 0.749, 0.5867], ["Mg", 0.6223, 0.1176, 0.3476], ["O", 0.9472, 0.5873, 0.8228], ["O", 0.5269, 0.1829, 0.4568], ["O", 0.9574, 0.4094, 0.4591], ["O", 0.3974, 0.2214, 0.2345], ["O", 0.1087, 0.6345, 0.0575], ["O", 0.3762, 0.2587, 0.8927], ["O", 0.6158, 0.2916, 0.8208], ["Zn", 0.782, 0.9339, 0.4686], ["Zn", 0.7171, 0.3288, 0.9382], ["Mg", 0.6012, 0.9547, 0.65], ["Mg", 0.2606, 0.2406, 0.5948], ["O", 0.1947, 0.5876, 0.7745], ["O", 0.4017, 0.2993, 0.641], ["Zn", 0.4635, 0.1444, 0.6047], ["Mg", 0.9378, 0.31, 0.0947], ["Mg", 0.183, 0.0785, 0.096], ["O", 0.045, 0.4207, 0.1407], ["Mg", 0.5886, 0.3468, 0.1647], ["Mg", 0.6035, 0.3282, 0.4499], ["Zn", 0.2997, 0.4197, 0.0393], ["O", 0.2744, 0.4682, 0.196], ["Zn", 0.9228, 0.7717, 0.5671], ["Zn", 0.6003, 0.5733, 0.3084], ["O", 0.32, 0.1146, 0.5014], ["N", 0.7944, 0.6534, 0.5651], ["N", 0.766, 0.0479, 0.3473], ["Mg", 0.2019, 0.6258, 0.9361], ["Zn", 0.6409, 0.4421, 0.7366], ["Mg", 0.3957, 0.8925, 0.7545], ["O", 0.1011, 0.9544, 0.9951], ["O", 0.8557, 0.9085, 0.6161], ["N", 0.7487, 0.2708, 0.4547], ["Mg", 0.3533, 0.597, 0.7543], ["Mg", 0.0347, 0.1876, 0.7296], ["O", 0.3546, 0.3831, 0.4174], ["Mg", 0.4622, 0.3323, 0.7909], ["Mg", 0.4025, 0.3991, 0.2574], ["N", 0.4948, 0.0439, 0.7319], ["O", 0.2229, 0.7588, 0.2331], ["O", 0.9857, 0.8343, 0.1736], ["Zn", 0.2279, 0.4627, 0.4327], ["N", 0.92, 0.1337, 0.1211], ["O", 0.5485, 0.9891, 0.262], ["O", 0.7039, 0.0798, 0.9684], ["Zn", 0.1479, 0.294, 0.9341], ["Zn", 0.1032, 0.0321, 0.5086], ["N", 0.0478, 0.6892, 0.5776], ["Zn", 0.1747, 0.3288, 0.1957], ["O", 0.7207, 0.0368, 0.7206], ["O", 0.3033, 0.8453, 0.6241], ["Mg", 0.1929, 0.8932, 0.8772], ["Mg", 0.8586, 0.0654, 0.6836], ["O", 0.3196, 0.9733, 0.87], ["N", 0.2224, 0.252, 0.0621], ["Zn", 0.8541, 0.7579, 0.1406], ["Zn", 0.0585, 0.6646, 0.7418], ["Zn", 0.4244, 0.0608, 0.2132], ["Zn", 0.8148, 0.3993, 0.3828], ["Mg", 0.3615, 0.9311, 0.0285], ["O", 0.3863, 0.8399, 0.4015], ["O", 0.4605, 0.0786, 0.0336], ["Mg", 0.387, 0.2169, 0.3968], ["Mg", 0.5675, 0.6733, 0.8141], ["O", 0.4401, 0.8092, 0.0965], ["Zn", 0.149, 0.4392, 0.7172], ["Mg", 0.1782, 0.5918, 0.2076], ["Zn", 0.3638, 0.7298, 0.523], ["Mg", 0.6017, 0.0744, 0.094], ["Zn", 0.8144, 0.3169, 0.5963], ["O", 0.1021, 0.2859, 0.3327], ["O", 0.884, 0.8241, 0.3952], ["O", 0.8621, 0.3127, 0.9473], ["Zn", 0.854, 0.1489, 0.4481], ["O", 0.7003, 0.5815, 0.8181], ["Mg", 0.5368, 0.8606, 0.3707], ["O", 0.4551, 0.388, 0.0874], ["Zn", 0.0333, 0.5455, 0.5034], ["O", 0.947, 0.0864, 0.8231], ["Mg", 0.2155, 0.9214, 0.2855], ["N", 0.1213, 0.5623, 0.365], ["O", 0.922, 0.197, 0.6065], ["O", 0.3366, 0.5538, 0.954], ["O", 0.5515, 0.4168, 0.3101], ["Zn", 0.1503, 0.8187, 0.6118], ["Zn", 0.8842, 0.6945, 0.9241], ["N", 0.7492, 0.5489, 0.3296], ["O", 0.5296, 0.7101, 0.2831], ["Mg", 0.6331, 0.12, 0.8154], ["O", 0.2967, 0.9862, 0.1638], ["Mg", 0.0506, 0.2737, 0.5019], ["Zn", 0.7073, 0.5296, 0.5084], ["O", 0.5922, 0.4483, 0.5686], ["O", 0.4905, 0.5003, 0.797], ["Mg", 0.7971, 0.1843, 0.2223], ["Zn", 0.7733, 0.8733, 0.7602], ["O", 0.9869, 0.0837, 0.4086], ["O", 0.1707, 0.3808, 0.5681], ["Zn", 0.9885, 0.9255, 0.8571]]}, "run_times": ["r²SCAN and HSE06 on the channel's crystal in our DFT code (8 atoms): 8 s on 16 vCPUs (Intel Xeon).", "melt, quench and vibrations of the glass with PET-MAD, 6 runs (141 atoms): 3,472 to 3,669 s each on 4 vCPUs (AMD EPYC).", "r²SCAN relaxation of the glass in our DFT code, 6 runs (141 atoms): 331 to 997 s each on 16 vCPUs (AMD EPYC, Intel Xeon).", "levels of the glass in our DFT code, once with HSE06 and twice with dielectric-dependent PBE0, 6 runs (141 atoms): 510 to 981 s each on 16 vCPUs (AMD EPYC, Intel Xeon).", "melt and quench of the insulator on the channel with PET-MAD, 10 runs (309 atoms): 770 to 2,402 s each on 16 vCPUs (AMD EPYC, Intel Xeon).", "r²SCAN relaxation of the stack in our DFT code, 10 runs (405 atoms): 262 to 805 s each on 16 vCPUs (AMD EPYC, Intel Xeon)."]}